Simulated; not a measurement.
{"formula": "Ca4Te3I2", "space_group": "C2/m", "property": "refractive index and optical absorption", "method": {"name": "r²SCAN+rVV10 by independent particles, moved to HSE06's gap, without excitons, local fields, phonons or spin–orbit coupling", "program": "dft", "known_error": "In our tests on 54 crystals with direct gaps over 1.2 eV, it missed the refractive index measured below the gap by 3% on average, while Abbe numbers were about a quarter too high, and absorption near the edge was often only half the measured."}, "notes": ["If p, d or f levels of Te and I form a band edge, spin–orbit coupling mixes them, which can brighten a weak or forbidden transition, though not one that parity forbids, and can shrink the spread between polarisations.", "The onsets share the error of HSE06's gap. In our tests on 150 semiconductors to which it gave 1 to 4 eV, HSE06 missed the measured gap by 0.3 eV on average, and was up to about 1 eV too narrow in ionic ones.", "Coordinates of k are in the reciprocal axes of the conventional cell.", "The remaining notes are on the crystal's structure and ground state.", "The gap in r²SCAN+rVV10 is typically 20 to 30% too narrow, by our tests.", "With spin–orbit coupling a gap in r²SCAN+rVV10 is usually too narrow, so it needn't be nearer the real one than the gap without."], "caution": "Some of these results are doubtful; see the notes after them.", "values": {"refractive_index_at_long_wavelengths": 2.22, "electronic_permittivity": 4.94, "refractive_index_at_589_nm": 2.35, "refractive_index_at_589_nm_by_polarisation": {"at 50° from c": 2.3, "at 21° from a": 2.36, "along b": 2.38}, "birefringence_at_long_wavelengths": 0.06, "birefringence_at_589_nm": 0.086, "abbe_number": 13, "onset_of_direct_absorption_at_1_per_μm_eV": 3.41, "onset_above_band_gap_eV": 0.56, "onset_of_direct_absorption_at_10_per_μm_eV": 3.68, "direct_absorption_at_589_nm_per_μm": 0, "efficiency_of_an_ideal_solar_cell_0.5_μm_thick_by_direct_absorption_percent": 1.7}, "structure": {"cell": {"a": 14.874, "b": 4.466, "c": 11.043, "beta": 119.68}, "sites": [["Ca", "4i", 0.2057, 0, 0.2904], ["Ca", "4i", 0.3936, 0, 0.0941], ["Te", "2a", 0, 0, 0], ["Te", "4i", 0.195, 0, 0.7964], ["I", "4i", 0.3944, 0, 0.6043]], "relaxed_in": "r²SCAN+rVV10", "starting_structure": "a calculated one from the Alexandria database"}, "ground_state": {"method": "r²SCAN+rVV10", "program": "dft", "energy_above_hull_meV_per_atom": 44, "magnetic_order": "none"}, "notes_on_the_results": {"notes": ["Every transition is moved up by 0.49 eV, which makes the least direct gap 3.14 eV, as in HSE06. The band gap in HSE06 is 2.85 eV, and without phonons nothing is absorbed between the two.", "The transition across r²SCAN+rVV10's least direct gap, at the zone-boundary point k = (1, 0, 0), is forbidden or nearly so: its Kane energy 2|p|²/m is under 0.01 eV. The first transition at that point whose mean Kane energy is 1 eV or more lies 0.34 eV higher.", "Some polarisation reaches 1 per μm at 3.29 eV, and at 3.81 eV all of them do, a spread of 0.52 eV. The first polarisation lies along b and the last at 51° from c, 90° apart.", "Up to 10 eV, the mean ε₂, smoothed by 0.1 eV, has a peak of 7.5 at 6.3 eV.", "Sunlight (AM1.5G) offers 2.7 mA/cm² above the band gap of 2.85 eV, of which a film 500 nm thick on a mirror, with no reflection at its front, absorbs 0.7 by direct transitions. With only the radiative loss of a perfect absorber with that gap, a film's efficiency would be 1.7%.", "Spin–orbit coupling, which is left out, narrows the least direct gap by 0.18 eV, and may move the onsets by as much."]}, "run_times": {"this_property": ["HSE06 single point with band energies (9 atoms, 30 k-points, bands at 5 k-points): 14 s on 16 vCPUs (Intel Xeon).", "r²SCAN+rVV10 single point with independent-particle optics (9 atoms, 81 k-points, 136 bands, k·p interpolation between the k-points): 51 s on 4 vCPUs (AMD EPYC).", "r²SCAN+rVV10 single point with independent-particle optics (9 atoms, 81 k-points, 1 k-point for the optics, 43 empty bands): 44 s on 4 vCPUs (Intel Xeon).", "Together these used 10 vCPU-minutes."]}}